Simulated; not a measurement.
{"formula": "Y4BiSbSe2", "space_group": "P2/m", "property": "optical response and colour of a metal", "method": {"name": "r²SCAN+rVV10", "program": "dft", "known_error": "In our tests on 21 metals, its reflectance near 633 nm missed the measured one by 4 percentage points in the median, but by 19 to 28 in copper, TiN and AuAl₂, and in an earlier test by 38 in VN."}, "notes": ["The spectrum is that of independent particles, without local fields or spin–orbit coupling. The free electrons' damping isn't calculated, but taken as 0.1 eV. The transitions between bands are smeared by 0.1 eV, and their lifetimes, which would smooth peaks and dips, are left out.", "A reflectance is a flat surface's at normal incidence, and the colour is that of its mirror reflection in daylight. They and ε are means over polarisations. The film is free-standing and has that mean ε, and the sunlight is AM1.5G. The sphere is far smaller than the wavelength, and a value for a range is a mean over photon energy.", "The lowest plasmon is taken as the first energy at which ε₁ rises through zero with an ε₂ under 2, or under 5 if that zero is sharp. The strongest peak of energy loss can lie far higher. Over 8 eV ε₁ often grazes zero, so the plasmon can be many eV wide, and another zero could have counted. Its energy hasn't been tested against measurement."], "values": {"unscreened_plasma_energy_of_free_electrons_eV": 3.98, "polarisation_of_plasmon_and_onset": "none, as they are those of the mean ε", "lowest_plasmon_eV": 15.4, "interband_onset_eV": null, "reflectance_percent": {"450 nm": 35, "550 nm": 28, "633 nm": 28, "650 nm": 28}, "permittivity_at_633_nm": {"ε1": 5.6, "ε2": 6.3}, "interband_ε2": {"0.5 eV": 19, "0.75 eV": 8.6, "1 eV": 4.8, "1.25 eV": 4.9, "1.5 eV": 4.8, "2 eV": 6.2, "3 eV": 10, "5 eV": 9.3}, "colour_CIELAB": {"L*": 61, "a*": 3, "b*": -8, "C*": 8}, "sunlight_absorbed_by_an_opaque_piece_percent": 60, "daylight_through_a_10_nm_film_percent": 51, "width_of_hyperbolic_range_eV": 0.0, "absorption_of_a_small_sphere_in_water_um2_per_um3": {"400 to 700 nm": 13, "700 to 1350 nm": 15}, "mean_interband_ε2_from_800_to_2500_nm": 7.1}, "structure": {"cell": {"a": 7.322, "b": 4.243, "c": 7.353, "beta": 109.54}, "sites": [["Y", "2m", 0.2626, 0, 0.75], ["Y", "2n", 0.2658, 0.5, 0.2594], ["Bi", "1a", 0, 0, 0], ["Sb", "1f", 0, 0.5, 0.5], ["Se", "1e", 0.5, 0.5, 0], ["Se", "1g", 0.5, 0, 0.5]], "relaxed_in": "r²SCAN+rVV10", "starting_structure": "a calculated one from the Alexandria database"}, "ground_state": {"method": "r²SCAN+rVV10", "program": "dft", "energy_above_hull_meV_per_atom": 16, "magnetic_order": "none"}, "notes_on_the_results": {"notes": ["The mean ε₁ first rises through zero at 1.35 eV, but with an ε₂ of 5.5 that is too damped to count as a plasmon. The lowest zero that is sharp, or has little loss, is the plasmon at 15.40 eV.", "Up to 8 eV, the mean ε₂ of the transitions between bands has local peaks of 10 at 3.0 eV and 9.3 at 5.0 eV. It is already over 1 at 0.3 eV, the lowest energy that is looked at, so no onset is given. A clear window, in which it stays under 1 just above the plasmon, is looked for only where the plasmon lies under 5 eV.", "At 633 nm, depending on the polarisation, the reflectance runs from 27 to 30%, a contrast of 3 points.", "Between 0.5 and 5 eV, a small sphere of it in water absorbs with its most prominent peak at 1.18 eV, where its cross-section for each volume is 22 μm² per μm³ and ε is −3.4 + 5.5i for the polarisation that absorbs most. By 5 eV that cross-section has risen further, to 42. The sphere's plasmon needs ε₁ near −3.5 and a small ε₂.", "From 5.89 eV to 6.56 eV, ε₁ is negative for one polarisation and positive for another, and that is the widest of several such stretches. But to count as hyperbolic it has to be larger in size than ε₂ in both, and no such range is 0.05 eV wide. Within that stretch it comes nearest at 6.41 eV, where ε is −1.0 + 7.9i along c and 1.1 + 8.1i perpendicular to the bc plane."]}, "run_times": {"this_property": ["r²SCAN+rVV10 single point with independent-particle optics (8 atoms, 250 k-points, 134 bands, k·p interpolation between the k-points): 23 s on 16 vCPUs (AMD EPYC)."]}}